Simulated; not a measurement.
{"formula": "HfTi6Sn4", "space_group": "R-3m", "property": "a calculation that gave no result", "of": {"calculation": "a calculation of field gradients", "settings": {"element": "Ti", "spin_orbit": false}}, "method": {"name": "a calculation of field gradients, for the crystal as relaxed in r²SCAN", "program": "dft"}, "notes": ["The remaining notes are on the crystal's structure and ground state.", "r²SCAN can give a metal moments that are too large, or that the real one lacks, and can choose the wrong order."], "caution": "The crystal's structure or ground state is in some doubt; see the notes after the results.", "structure": {"cell": {"a": 5.727, "c": 22.515}, "sites": [["Hf", "3a", 0, 0, 0], ["Ti", "18h", 0.1622, 0.8378, 0.439], ["Sn", "6c", 0, 0, 0.1259], ["Sn", "6c", 0, 0, 0.332]], "relaxed_in": "r²SCAN", "starting_structure": "a calculated one from the Open Quantum Materials Database"}, "ground_state": {"method": "r²SCAN", "program": "dft", "energy_above_hull_meV_per_atom": 14, "magnetic_order": "antiferromagnetic", "kind_of_order_is_decided_in_this_method": false}, "notes_on_the_results": {"notes": ["The electrons settled in another state when they were calculated again.", "The remaining notes are on the crystal's structure and ground state.", "The magnetic order is undecided, since the lowest states are too close to rank with confidence."]}, "run_times": {"this_calculation": ["r²SCAN single point with electric field gradients, 3 runs (22 atoms, 578 k-points, spin-polarised): 3.4 to 5.0 min each on 16 vCPUs (AMD EPYC), summing to 12 min."]}}